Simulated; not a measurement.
{"formula": "C6H8Ag5N3O11S2", "space_group": "C2/m", "property": "band gap", "method": {"name": "HSE06, without phonons or spin–orbit coupling, but for the values that name the coupling", "program": "dft", "known_error": "In our tests on 80 compounds of Cu or Ag, HSE06 missed the measured gap by 0.35 eV on average, and was usually too narrow."}, "notes": ["HSE06's band edges were sought on its k-mesh, at points where the ground state's bands lie at or near their edges, and where its own levels pointed to a narrower gap. So a place that symmetry doesn't fix is usually taken from those bands, and is only rough.", "Coordinates of k are in the reciprocal axes of the conventional cell."], "caution": "The crystal's structure or ground state is in some doubt; see the notes after the results.", "values": {"band_gap_eV": 3.36, "gap_type": "indirect", "valence_top_at": "near k = (0.33, 1, 0)", "conduction_bottom_at": "near k = (0.42, 0, −0.25)", "least_direct_gap_eV": 3.41, "least_direct_gap_at": "near k = (0.26, 0, −0.07)", "band_gap_with_spin_orbit_eV": 3.35}, "structure": {"cell": {"a": 11.501, "b": 22.507, "c": 5.807, "beta": 91.4}, "sites": [["Ag", "4i", 0.234, 0, 0.0644], ["Ag", "8j", 0.1335, 0.2619, 0.345], ["Ag", "8j", 0.2027, 0.3669, 0.8242], ["C", "4g", 0, 0.1412, 0], ["C", "4g", 0, 0.2648, 0], ["C", "8j", 0.0802, 0.171, 0.8688], ["C", "8j", 0.0867, 0.2346, 0.8702], ["O", "4h", 0, 0.3403, 0.5], ["O", "8j", 0.0614, 0.4244, 0.6444], ["O", "8j", 0.1331, 0.0682, 0.7059], ["O", "8j", 0.1535, 0.1538, 0.4532], ["O", "8j", 0.1654, 0.2634, 0.7602], ["O", "8j", 0.2084, 0.3617, 0.2289], ["N", "4h", 0, 0.3955, 0.5], ["N", "4i", 0.0945, 0, 0.2905], ["N", "4i", 0.3704, 0, 0.8274], ["H", "4g", 0, 0.0932, 0], ["H", "4g", 0, 0.3132, 0], ["H", "4i", 0.0136, 0, 0.2164], ["H", "4i", 0.3314, 0, 0.6682], ["H", "8j", 0.0761, 0.464, 0.1704], ["H", "8j", 0.0984, 0.0358, 0.3983], ["S", "8j", 0.1693, 0.13, 0.6891]], "relaxed_in": "r²SCAN+rVV10", "starting_structure": "a measured one from the Crystallography Open Database"}, "ground_state": {"method": "r²SCAN+rVV10", "program": "dft", "energy_above_hull_meV_per_atom": 346, "band_gap_eV": 2.36, "magnetic_order": "none"}, "notes_on_the_results": {"notes": ["The gap with spin–orbit coupling is HSE06's, less the 0.01 eV that the coupling takes from the gap in r²SCAN on this structure.", "The remaining notes are on the crystal's structure and ground state.", "Its volume ends 6% smaller than in the measured structure from which it began.", "The crystal's strongest bonds, judged by their lengths, formed layers before its relaxation, and now form a three-dimensional network."]}, "run_times": {"this_property": ["HSE06 single point with band energies (70 atoms, 12 k-points, bands at 6 k-points): 47 s on 32 vCPUs (AMD EPYC).", "r²SCAN single point, 2 runs (70 atoms): 12 s (12 k-points) and 29 s (60 k-points) on 16 vCPUs (AMD EPYC).", "r²SCAN single point with band energies, 3 runs (70 atoms, 12 k-points): from 17 s (bands at 15 k-points) to 36 s (bands at 46 k-points) on 16 vCPUs (AMD EPYC), summing to 81 s.", "r²SCAN+SOC single point with band energies (70 atoms, 12 k-points, with a search for the band edges over many further k-points): 60 s on 16 vCPUs (AMD EPYC).", "Together these used 74 vCPU-minutes.", "Of these, the runs added for a study of the band edges with spin–orbit coupling (methods run: r²SCAN, r²SCAN+SOC) used 49 vCPU-minutes.", "A calculation may also rest on runs that weren't added for it."]}}